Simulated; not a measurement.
{"subject": "A step of wet etching: the Si–Si bond of SiH₂F–SiH₃, attacked in water by water, with 3 further water molecules", "context": "The cluster is a free molecule that stands for one site of silicon, with no lattice to hold it. The etchant is met in rinses and every aqueous bath. Clusters and etchants are crossed systematically, so this needn't be a workable etch, and one step's rate isn't a film's etch rate.", "cluster_smiles": "F[SiH2:1][SiH3:2]", "etchant_smiles": "[OH2:3]", "numbered_atoms": "1 is the centre, 2 leaves it, and 3 or an atom like it attacks. Protons on N, O, S and halogens are free to move, so the names are of the starting forms.", "total_charge": 0, "method": {"search": "A learned potential (OrbMol-v2), with a correction for the solvent that we fitted to DFT, searched at random for the complexes, intermediates and saddles, with protons passing directly or by way of the other molecules. It kept only paths on which the named etchant breaks the named bond, though a water may bind the centre too, and which leave the cluster's other bonds whole. So an attack by another of the molecules, on another bond or on a capping group may be faster. Most of that search ran on a quicker network that we taught to copy the potential, which then refined the lowest. All structures are closed shells, so no path by way of radicals, or of the solid's own electrons and holes, was searched.", "structures_and_vibrations": "B3LYP-D4 in PySCF, in a C-PCM continuum of water with SMD's radii (but at least 2 Å for metals), then converged the lowest candidates, followed each saddle downhill to both its ends by relaxations in short steps, and gave the vibrations, by differences of its forces. Its basis is def2-SVP on H to F, and def2-TZVP on heavier atoms without the main groups' f functions, with diffuse functions on N, chalcogens and halogens. Every structure, vibration and energy here is from DFT or beyond. ", "energies": "Final energies are single points by PySCF, in the def2-TZVPD basis with density fitting, in SMD's continuum of water at 25 °C, with SMD18's radii for Br and I and at least 2 Å for each metal. Elements past Kr have def2's scalar-relativistic core potentials, and there is no other relativity, no spin–orbit coupling and no counterpoise correction. The second continuum is C-PCM, with 1.2 times the van der Waals radii (1.32 Å for H, and at least 2.4 Å for metals) and no surface tensions. The values in a vacuum are on the same structures. There most ions with two or more negative charges don't bind their last electrons, which only the basis holds in. CCSD(T) is a composite estimate of its basis limit in a vacuum, with ωB97M-V's solvation energy added: Hartree–Fock in quadruple zeta, MP2's correlation extrapolated from triple and quadruple zeta (both by PySCF), and Psi4's DLPNO-CCSD(T) less its local MP2 in triple zeta, with its normal cut-offs, but for a tight one on pairs and looser ones on triples. The bases are jun-cc-pV(n+d)Z for H, B to F and Al to Cl, cc-pwCVnZ for the d block, and aug-cc-pwCVnZ less its highest diffuse shell for the heavier p block, with core potentials from Cu on. The d block's outer cores and the heavier p block's d shells are correlated, and other cores are frozen. On 14 small reactions of ours, the local approximation was 0.014 eV (0.6% of their mean size) from canonical CCSD(T) on average, and at most 0.04 eV (3%), and bound every complex a little too weakly.", "charges_and_bond_orders": "Charges, Wiberg's bond orders (both in intrinsic atomic orbitals) and frontier levels are ωB97M-V's in SMD. Atoms are numbered by their lines in that point's own structure, and angles are in degrees.", "free_energies": "A free energy adds to each method's energy the zero-point and thermal terms of a rigid rotor and harmonic oscillator, with Grimme's free-rotor entropy for soft modes, at 1 mol/L. Each state is the lowest arrangement that was found for it, with no symmetry number or entropy of conformers, so values are for one bond. Changes of conformer and of hydrogen bonds, the moves of protons away from an intermediate's centre or within the reactants' and products' complexes, and a metal's uptake of water are all taken to be fast.", "barriers_and_rates": "The barrier is the largest rise in free energy along the path, from the separate reactants, their complex, or any intermediate that is reached before that rise's top. B3LYP-D4, with estimated thermal terms, judges which minima off the path are so reached. But where such a minimum seemed deep enough to raise the barrier, and its way in lay within about 30 kJ/mol of that top, ωB97M-V at 25 °C settles it for all methods. Every method's barrier is along the path that is lowest by ωB97M-V, which needn't be its own lowest. Rates are Eyring's, with no tunnelling or recrossing. The continuum is that of pure water at 25 °C at every temperature, which is a rough stand-in for a hot or concentrated bath, and its own entropy is counted in the energy. Bringing molecules together costs a gas's entropy here, so a barrier from the separate reactants probably grows too fast with temperature, by roughly 15 kJ/mol in 100 K, and these rates give no reliable activation energy."}, "known_errors": "These calculations missed their check against measurements, in every method. On 31 measured rates of molecules in water, ωB97M-V's barriers are 13 kJ/mol (17%) off on average, which is over a hundredfold in rate. It orders 49 of 53 clearly different pairs of molecules' rates rightly, but its differences are about as far off as the measured ones are large. Against 19 etch rates of Si, Ge and their compounds, each taken as one site's barrier, it's 27 kJ/mol (30%) off, and orders only 16 of 21 clear pairs rightly, so it doesn't predict selectivities. Its 22 activation energies are 30 kJ/mol (51%) too low on average. No molecule tested an oxidation, fluoride's attack on Si, or any bond of Si or Ge but Si–O, and nothing tested HfO₂, ZrO₂, a low-k film or any III–V compound but AlN. For Si–Si and Si–H bonds, ωB97M-V's barriers are 4 kJ/mol (5%) off on average against five etch rates of silicon, in baths with no oxidant. In our own tests, three new searches in place of the one, with an earlier and less thorough way of following them up, moved 102 barriers by 4 kJ/mol (6%) on average, 13 of them by over 10, and by at most 26. Converging and vibrating the structures again in a triple-zeta basis on every atom moved 21 smaller cases' barriers by 1.2 kJ/mol (1.4%) on average, and by at most 4. The forces leave out the grid's response. Adding it, on a finer grid, moved 34 structures' free energies by 0.3 kJ/mol on average (0.4% of a typical barrier), and by at most 3.", "separate_reactants": {"about": "The zero of every level is the cluster alone at 1 mol/L, and the etchant together with its waters at 13.8 mol/L, which is pure water's 55.3 shared among such clusters, each in the continuum.", "cluster": {"centre": "Si2", "centre's_charge": 0.93, "centre's_neighbours": [{"atoms": "Si2–Si3", "group": "SiH₃, which leaves", "length_ang": 2.348, "bond_order": 0.98, "charge": 0.37}, {"atoms": "Si2–F1", "group": "F", "length_ang": 1.64, "bond_order": 0.6, "charge": -0.6, "hydrogen_bonds_accepted": 0, "angle_from_the_leaving_atom": 109}, {"atoms": "Si2–H4", "group": "H", "length_ang": 1.483, "bond_order": 0.92, "charge": -0.16, "angle_from_the_leaving_atom": 113}, {"atoms": "Si2–H5", "group": "H", "length_ang": 1.483, "bond_order": 0.92, "charge": -0.16, "angle_from_the_leaving_atom": 113}], "highest_filled_eV": -10.294, "lowest_empty_eV": 0.876}, "etchant_with_its_waters": {"molecules": "4 H₂O", "highest_filled_eV": -11.552}}, "mechanism": "associative: the centre takes a new group, and the bond breaks afterwards", "lowest_path_found": [{"point": "the reactants' complex", "molecules": "Si₂H₅F + 4 H₂O", "free_energy_at_25_C_kJ_per_mol": {"ωB97M-V": 15.8, "PBE0-D3(BJ)": 17.3, "r²SCAN-D4": 16.4, "LC-ωPBE-D3(BJ)": 16.7, "CCSD(T)": 21.0, "ωB97M-V in C-PCM": 16.5}, "energy_without_thermal_terms_by_ωB97M-V_kJ_per_mol": -26.0, "centre": "Si2", "centre's_charge": 0.9, "centre's_neighbours": [{"atoms": "Si2–Si3", "group": "SiH₃, which leaves", "length_ang": 2.346, "bond_order": 0.98, "charge": 0.36}, {"atoms": "Si2–F1", "group": "F", "length_ang": 1.666, "bond_order": 0.55, "charge": -0.62, "hydrogen_bonds_accepted": 0, "angle_from_the_leaving_atom": 105}, {"atoms": "Si2–H8", "group": "H", "length_ang": 1.478, "bond_order": 0.92, "charge": -0.17, "angle_from_the_leaving_atom": 116}, {"atoms": "Si2–H9", "group": "H", "length_ang": 1.478, "bond_order": 0.92, "charge": -0.17, "angle_from_the_leaving_atom": 116}], "imaginary_modes_counted_as_real_per_cm": ["7i"]}, {"point": "saddle 1", "what": "Between the two ends of its descents, Si2–O7 forms, H17 moves from O6 to O4 and H20 moves from O7 to O6.", "unstable_mode_per_cm": "378i", "that_mode_mostly_changes": ["O6–H17", "O4–H17"], "free_energy_at_25_C_kJ_per_mol": {"ωB97M-V": 62.6, "PBE0-D3(BJ)": 54.6, "r²SCAN-D4": 48.4, "LC-ωPBE-D3(BJ)": 57.6, "CCSD(T)": 78.5, "ωB97M-V in C-PCM": 70.6}, "energy_without_thermal_terms_by_ωB97M-V_kJ_per_mol": 21.3, "note": "By ωB97M-V, with the thermal terms, it lies under a neighbouring minimum, and so is no barrier from that side.", "centre": "Si2", "centre's_charge": 0.93, "centre's_neighbours": [{"atoms": "Si2–Si3", "group": "SiH₃, which leaves", "length_ang": 2.36, "bond_order": 0.94, "charge": 0.3}, {"atoms": "Si2–F1", "group": "F", "length_ang": 1.782, "bond_order": 0.41, "charge": -0.69, "hydrogen_bonds_accepted": 0, "angle_from_the_leaving_atom": 89}, {"atoms": "Si2–O7", "group": "OH", "length_ang": 1.881, "bond_order": 0.45, "charge": -0.85, "hydrogen_bonds_accepted": 2, "angle_from_the_leaving_atom": 93}, {"atoms": "Si2–H8", "group": "H", "length_ang": 1.488, "bond_order": 0.9, "charge": -0.2, "angle_from_the_leaving_atom": 120}, {"atoms": "Si2–H9", "group": "H", "length_ang": 1.49, "bond_order": 0.9, "charge": -0.2, "angle_from_the_leaving_atom": 120}], "other_changing_bonds": [{"atoms": "O4–H17", "length_ang": 1.148, "bond_order": 0.48}, {"atoms": "O6–H17", "length_ang": 1.282, "bond_order": 0.36}, {"atoms": "O6–H20", "length_ang": 1.027, "bond_order": 0.66}, {"atoms": "O7–H20", "length_ang": 1.551, "bond_order": 0.19}]}, {"point": "intermediate 1", "what": "an adduct", "molecules": "Si₂H₆OF⁻ + H₃O⁺ + 2 H₂O", "free_energy_at_25_C_kJ_per_mol": {"ωB97M-V": 68.3, "PBE0-D3(BJ)": 62.0, "r²SCAN-D4": 55.9, "LC-ωPBE-D3(BJ)": 64.1, "CCSD(T)": 83.8, "ωB97M-V in C-PCM": 77.5}, "energy_without_thermal_terms_by_ωB97M-V_kJ_per_mol": 19.3, "centre": "Si2", "centre's_charge": 0.93, "centre's_neighbours": [{"atoms": "Si2–Si3", "group": "SiH₃, which leaves", "length_ang": 2.358, "bond_order": 0.95, "charge": 0.31}, {"atoms": "Si2–F1", "group": "F", "length_ang": 1.793, "bond_order": 0.4, "charge": -0.7, "hydrogen_bonds_accepted": 0, "angle_from_the_leaving_atom": 87}, {"atoms": "Si2–O4", "group": "OH", "length_ang": 1.869, "bond_order": 0.46, "charge": -0.86, "hydrogen_bonds_accepted": 2, "angle_from_the_leaving_atom": 92}, {"atoms": "Si2–H8", "group": "H", "length_ang": 1.491, "bond_order": 0.9, "charge": -0.2, "angle_from_the_leaving_atom": 121}, {"atoms": "Si2–H9", "group": "H", "length_ang": 1.491, "bond_order": 0.9, "charge": -0.2, "angle_from_the_leaving_atom": 121}]}, {"point": "saddle 2", "what": "Between the two ends of its descents, Si2–Si3 breaks.", "unstable_mode_per_cm": "26i", "that_mode_mostly_changes": ["Si2–Si3"], "free_energy_at_25_C_kJ_per_mol": {"ωB97M-V": 91.8, "PBE0-D3(BJ)": 89.1, "r²SCAN-D4": 84.0, "LC-ωPBE-D3(BJ)": 104.5, "CCSD(T)": 107.2, "ωB97M-V in C-PCM": 102.8}, "energy_without_thermal_terms_by_ωB97M-V_kJ_per_mol": 53.8, "centre": "Si2", "centre's_charge": 1.42, "centre's_neighbours": [{"atoms": "Si2–Si3", "group": "SiH₃, which leaves", "length_ang": 3.389, "bond_order": 0.14, "charge": -0.27}, {"atoms": "Si2–F1", "group": "F", "length_ang": 1.631, "bond_order": 0.6, "charge": -0.6, "hydrogen_bonds_accepted": 0, "angle_from_the_leaving_atom": 170}, {"atoms": "Si2–O6", "group": "OH", "length_ang": 1.657, "bond_order": 0.71, "charge": -0.88, "hydrogen_bonds_accepted": 1, "angle_from_the_leaving_atom": 79}, {"atoms": "Si2–H8", "group": "H", "length_ang": 1.472, "bond_order": 0.87, "charge": -0.19, "angle_from_the_leaving_atom": 66}, {"atoms": "Si2–H9", "group": "H", "length_ang": 1.471, "bond_order": 0.87, "charge": -0.2, "angle_from_the_leaving_atom": 84}]}, {"point": "intermediate 2", "what": "an intermediate with the bond broken and a new group on the centre", "molecules": "SiH₃OF + SiH₃⁻ + H₃O⁺ + 2 H₂O", "free_energy_at_25_C_kJ_per_mol": {"ωB97M-V": 79.8, "PBE0-D3(BJ)": 75.4, "r²SCAN-D4": 66.2, "LC-ωPBE-D3(BJ)": 93.6, "CCSD(T)": 94.7, "ωB97M-V in C-PCM": 92.0}, "energy_without_thermal_terms_by_ωB97M-V_kJ_per_mol": 46.3, "centre": "Si2", "centre's_charge": 1.42, "centre's_neighbours": [{"atoms": "Si2–Si3", "group": "SiH₃, which leaves", "length_ang": 4.121, "bond_order": 0, "charge": -0.18}, {"atoms": "Si2–F1", "group": "F", "length_ang": 1.642, "bond_order": 0.58, "charge": -0.59, "hydrogen_bonds_accepted": 1, "angle_from_the_leaving_atom": 92}, {"atoms": "Si2–O6", "group": "OH", "length_ang": 1.624, "bond_order": 0.83, "charge": -0.92, "hydrogen_bonds_accepted": 1, "angle_from_the_leaving_atom": 44}, {"atoms": "Si2–H8", "group": "H", "length_ang": 1.473, "bond_order": 0.9, "charge": -0.18, "angle_from_the_leaving_atom": 153}, {"atoms": "Si2–H9", "group": "H", "length_ang": 1.475, "bond_order": 0.88, "charge": -0.2, "angle_from_the_leaving_atom": 80}]}, {"point": "saddle 3", "what": "Between the two ends of its descents, H14 moves from O4 to O5, H15 moves from O5 to O6 and H17 moves from O6 to Si3.", "unstable_mode_per_cm": "479i", "that_mode_mostly_changes": ["Si3–H17", "O6–H17"], "free_energy_at_25_C_kJ_per_mol": {"ωB97M-V": 80.7, "PBE0-D3(BJ)": 75.0, "r²SCAN-D4": 64.3, "LC-ωPBE-D3(BJ)": 93.8, "CCSD(T)": 94.7, "ωB97M-V in C-PCM": 92.2}, "energy_without_thermal_terms_by_ωB97M-V_kJ_per_mol": 48.8, "centre": "Si2", "centre's_charge": 1.42, "centre's_neighbours": [{"atoms": "Si2–Si3", "group": "SiH₃, which leaves", "length_ang": 4.11, "bond_order": 0, "charge": -0.1}, {"atoms": "Si2–F1", "group": "F", "length_ang": 1.646, "bond_order": 0.57, "charge": -0.59, "hydrogen_bonds_accepted": 1, "angle_from_the_leaving_atom": 98}, {"atoms": "Si2–O6", "group": "OH", "length_ang": 1.617, "bond_order": 0.85, "charge": -0.94, "hydrogen_bonds_accepted": 1, "angle_from_the_leaving_atom": 42}, {"atoms": "Si2–H8", "group": "H", "length_ang": 1.477, "bond_order": 0.88, "charge": -0.2, "angle_from_the_leaving_atom": 78}, {"atoms": "Si2–H9", "group": "H", "length_ang": 1.475, "bond_order": 0.89, "charge": -0.19, "angle_from_the_leaving_atom": 151}], "other_changing_bonds": [{"atoms": "Si3–H17", "length_ang": 1.965, "bond_order": 0.41}, {"atoms": "O4–H14", "length_ang": 1.062, "bond_order": 0.59}, {"atoms": "O5–H14", "length_ang": 1.44, "bond_order": 0.24}, {"atoms": "O6–H17", "length_ang": 1.134, "bond_order": 0.5}]}, {"point": "the products' complex", "molecules": "SiH₃OF + SiH₄ + 3 H₂O", "free_energy_at_25_C_kJ_per_mol": {"ωB97M-V": -94.5, "PBE0-D3(BJ)": -76.6, "r²SCAN-D4": -89.4, "LC-ωPBE-D3(BJ)": -83.0, "CCSD(T)": -88.8, "ωB97M-V in C-PCM": -93.9}, "energy_without_thermal_terms_by_ωB97M-V_kJ_per_mol": -126.8, "centre": "Si2", "centre's_charge": 1.45, "centre's_neighbours": [{"atoms": "Si2–Si3", "group": "SiH₄, which leaves", "length_ang": 4.03, "bond_order": 0, "charge": 0.58}, {"atoms": "Si2–F1", "group": "F", "length_ang": 1.629, "bond_order": 0.61, "charge": -0.6, "hydrogen_bonds_accepted": 0}, {"atoms": "Si2–O6", "group": "OH", "length_ang": 1.624, "bond_order": 0.81, "charge": -0.9, "hydrogen_bonds_accepted": 1}, {"atoms": "Si2–H8", "group": "H", "length_ang": 1.475, "bond_order": 0.88, "charge": -0.2}, {"atoms": "Si2–H9", "group": "H", "length_ang": 1.472, "bond_order": 0.89, "charge": -0.19}]}], "barrier": {"at_25_C_kJ_per_mol": {"ωB97M-V": 91.8, "PBE0-D3(BJ)": 89.1, "r²SCAN-D4": 84.0, "LC-ωPBE-D3(BJ)": 104.5, "CCSD(T)": 107.2, "ωB97M-V in C-PCM": 102.8}, "range_over_the_methods_kJ_per_mol": 23.2, "that_range_as_percent_of_ωB97M-V's_barrier": 25, "by_ωB97M-V_it_runs": "from the separate reactants to saddle 2", "its_parts_by_ωB97M-V_kJ_per_mol": {"energy_in_a_vacuum": 133.3, "the_continuum": -79.5, "zero_point_energy": -2.2, "thermal_enthalpy": -1.2, "minus_T_times_entropy": 41.5}, "the_same_rise_by_the_structures'_B3LYP-D4_kJ_per_mol": 106.2}, "rates": [{"celsius": 25, "barrier_by_ωB97M-V_kJ_per_mol": 91.8, "log10_of_the_rate_per_second_in_pure_water": {"ωB97M-V": -3.3, "PBE0-D3(BJ)": -2.8, "r²SCAN-D4": -1.9, "LC-ωPBE-D3(BJ)": -5.5, "CCSD(T)": -6.0, "ωB97M-V in C-PCM": -5.2}}, {"celsius": 80, "barrier_by_ωB97M-V_kJ_per_mol": 100.2, "log10_of_the_rate_per_second_in_pure_water": {"ωB97M-V": -1.9, "PBE0-D3(BJ)": -1.5, "r²SCAN-D4": -0.8, "LC-ωPBE-D3(BJ)": -3.8, "CCSD(T)": -4.2, "ωB97M-V in C-PCM": -3.6}}, {"celsius": 160, "barrier_by_ωB97M-V_kJ_per_mol": 112.6, "log10_of_the_rate_per_second_in_pure_water": {"ωB97M-V": -0.6, "PBE0-D3(BJ)": -0.3, "r²SCAN-D4": 0.3, "LC-ωPBE-D3(BJ)": -2.1, "CCSD(T)": -2.5, "ωB97M-V in C-PCM": -2.0}}], "another_path": {"mechanism": "associative: the centre takes a new group, and the bond breaks afterwards", "points": ["the reactants' complex", "saddle 1", "intermediate 1", {"point": "saddle 4", "what": "Between the two ends of its descents, Si2–Si3 breaks, H13 moves from O4 to O6 and H17 moves from O6 to Si3.", "unstable_mode_per_cm": "95i", "that_mode_mostly_changes": ["Si3–H17", "Si2–Si3"], "free_energy_at_25_C_kJ_per_mol": {"ωB97M-V": 93.1, "PBE0-D3(BJ)": 92.5, "r²SCAN-D4": 90.4, "LC-ωPBE-D3(BJ)": 108.3, "CCSD(T)": 106.3, "ωB97M-V in C-PCM": 105.3}, "energy_without_thermal_terms_by_ωB97M-V_kJ_per_mol": 55.3, "centre": "Si2", "centre's_charge": 1.39, "centre's_neighbours": [{"atoms": "Si2–Si3", "group": "SiH₃, which leaves", "length_ang": 3.333, "bond_order": 0.18, "charge": -0.25}, {"atoms": "Si2–F1", "group": "F", "length_ang": 1.634, "bond_order": 0.59, "charge": -0.6, "hydrogen_bonds_accepted": 0, "angle_from_the_leaving_atom": 172}, {"atoms": "Si2–O6", "group": "OH", "length_ang": 1.668, "bond_order": 0.69, "charge": -0.88, "hydrogen_bonds_accepted": 1, "angle_from_the_leaving_atom": 75}, {"atoms": "Si2–H8", "group": "H", "length_ang": 1.471, "bond_order": 0.88, "charge": -0.18, "angle_from_the_leaving_atom": 83}, {"atoms": "Si2–H9", "group": "H", "length_ang": 1.472, "bond_order": 0.87, "charge": -0.2, "angle_from_the_leaving_atom": 72}], "other_changing_bonds": [{"atoms": "Si3–H17", "length_ang": 2.495, "bond_order": 0.09}], "other_imaginary_modes_counted_as_real_per_cm": ["57i"]}, "the products' complex"], "barrier_at_25_C_kJ_per_mol": {"ωB97M-V": 93.1, "PBE0-D3(BJ)": 92.5, "r²SCAN-D4": 90.4, "LC-ωPBE-D3(BJ)": 108.3, "CCSD(T)": 106.3, "ωB97M-V in C-PCM": 105.3}}, "other_minima": [{"point": "intermediate 3", "what": "an adduct", "molecules": "Si₂H₇OF + 3 H₂O", "free_energy_at_25_C_kJ_per_mol": {"ωB97M-V": 16.2, "PBE0-D3(BJ)": 18.3, "r²SCAN-D4": 18.5, "LC-ωPBE-D3(BJ)": 16.9, "CCSD(T)": 23.1, "ωB97M-V in C-PCM": 19.2}, "energy_without_thermal_terms_by_ωB97M-V_kJ_per_mol": -28.7, "centre": "Si2", "centre's_charge": 0.9, "centre's_neighbours": [{"atoms": "Si2–Si3", "group": "SiH₃, which leaves", "length_ang": 2.349, "bond_order": 0.97, "charge": 0.34}, {"atoms": "Si2–F1", "group": "F", "length_ang": 1.695, "bond_order": 0.5, "charge": -0.65, "hydrogen_bonds_accepted": 0, "angle_from_the_leaving_atom": 100}, {"atoms": "Si2–O5", "group": "OH₂", "length_ang": 2.255, "bond_order": 0.23, "charge": -0.75, "hydrogen_bonds_accepted": 0, "angle_from_the_leaving_atom": 85}, {"atoms": "Si2–H8", "group": "H", "length_ang": 1.478, "bond_order": 0.92, "charge": -0.17, "angle_from_the_leaving_atom": 118}, {"atoms": "Si2–H9", "group": "H", "length_ang": 1.478, "bond_order": 0.92, "charge": -0.17, "angle_from_the_leaving_atom": 118}]}], "net_reaction": {"about": "That bond's reaction with the neutral reagent, between separate molecules in the continuum with no explicit water, each at 1 mol/L but for water, which is pure. Against eight measured equilibria, ωB97M-V's net reactions are 28 kJ/mol (109%) too favourable for the four in which HF replaces a borate's OH, and 6 (47%) off on average for the rest.", "smiles": "F[SiH2][SiH3] + O >> O[SiH2]F + [SiH4]", "free_energy_at_25_C_kJ_per_mol": {"ωB97M-V": -121.2, "PBE0-D3(BJ)": -100.6, "r²SCAN-D4": -114.8, "LC-ωPBE-D3(BJ)": -107.1, "CCSD(T)": -116.6, "ωB97M-V in C-PCM": -125.6}, "energy_without_thermal_terms_by_ωB97M-V_kJ_per_mol": -107.8}, "other_saddles_or_held_points": {"about": "These are the structures' own B3LYP-D4 energies, with no thermal terms, above the reactants' complex. None is on the paths above.", "list": [{"between": ["the reactants' complex", "intermediate 3"], "is_a_saddle": false, "energy_kJ_per_mol": 13.9, "changing_bonds_ang": ["Si–O 3.37"]}, {"between": ["intermediate 3", "intermediate 2"], "is_a_saddle": true, "energy_kJ_per_mol": 97.1, "changing_bonds_ang": ["Si–Si 2.95", "O–H 1.55", "O–H 1.03"]}]}, "starts_in_the_search": 8028, "doubts": ["Some of these results are doubtful; see the notes after them."], "series": ["Si–SiH₃, with H or F on the centre, in which what changes is the number of F groups on the centre", "SiH₂F–SiH₃ with each etchant"], "structures_ang": {"the separate cluster": ["F 0.768 0.328 -2.106", "Si 0.997 -0.154 -0.556", "Si -1.007 0.138 0.632", "H 2.106 0.674 -0.023", "H 1.417 -1.574 -0.622", "H -2.090 -0.667 0.011", "H -0.794 -0.316 2.031", "H -1.397 1.571 0.634"], "the reactants' complex": ["F 2.551 2.677 0.395", "Si 1.177 1.740 0.486", "Si -0.367 2.814 -0.916", "O 0.333 -1.970 1.951", "O 0.429 -3.206 -0.510", "O -1.195 -1.255 -1.544", "O -0.832 0.196 0.691", "H 1.667 0.426 0.020", "H 0.872 1.774 1.932", "H -0.736 1.927 -2.050", "H -1.601 3.159 -0.164", "H 0.204 4.070 -1.475", "H 1.203 -1.694 2.278", "H -0.086 -1.144 1.611", "H 0.444 -2.848 0.412", "H 0.016 -4.080 -0.437", "H -0.745 -0.833 -2.291", "H -0.608 -2.007 -1.275", "H -1.054 -0.283 -0.154", "H -1.670 0.537 1.040"], "saddle 1": ["F -2.468 -2.472 0.711", "Si -1.612 -1.012 0.154", "Si -1.044 -2.150 -1.834", "O 2.434 1.704 1.278", "O -0.041 2.222 1.649", "O 1.885 0.237 -0.572", "O -0.657 0.535 -0.330", "H -0.713 -1.082 1.337", "H -2.877 -0.227 0.222", "H -0.495 -1.273 -2.910", "H -0.002 -3.187 -1.568", "H -2.206 -2.878 -2.423", "H 2.828 1.199 2.010", "H 1.474 1.956 1.557", "H -0.424 1.892 2.476", "H -0.372 1.605 0.931", "H 2.260 0.999 0.389", "H 2.198 0.582 -1.424", "H -1.033 1.009 -1.089", "H 0.863 0.338 -0.565"], "intermediate 1": ["F 2.103 -3.182 -0.550", "Si 1.440 -1.722 0.253", "Si 0.149 -1.399 -1.694", "O 0.721 -0.190 1.048", "O -1.894 0.110 1.176", "O 0.714 2.097 -0.262", "O -1.769 2.233 -0.121", "H 2.818 -1.164 0.368", "H 0.946 -2.568 1.377", "H 1.035 -1.261 -2.887", "H -0.757 -0.216 -1.699", "H -0.708 -2.593 -1.955", "H -2.174 0.231 2.097", "H 1.087 -0.034 1.932", "H -0.712 2.269 -0.235", "H -0.901 -0.075 1.205", "H 0.818 1.236 0.256", "H 1.170 2.780 0.254", "H -1.925 1.341 0.439", "H -2.164 2.107 -1.002"], "saddle 2": ["F 0.077 -3.393 -0.701", "Si -0.634 -1.927 -0.764", "Si -2.149 1.015 -1.499", "O 1.784 1.378 1.766", "O -0.693 1.231 1.501", "O 0.681 -0.958 -1.042", "O 2.769 -0.672 0.698", "H -1.574 -1.993 -1.896", "H -1.255 -1.751 0.559", "H -2.650 2.452 -1.466", "H -1.858 0.920 -2.989", "H -3.498 0.311 -1.497", "H 0.730 1.297 1.650", "H 1.984 1.389 2.719", "H -1.053 0.489 2.014", "H -1.005 1.070 0.557", "H 0.416 -0.027 -1.178", "H 2.094 -0.870 0.003", "H 3.595 -0.491 0.222", "H 2.238 0.529 1.344"], "intermediate 2": ["F -0.869 -2.196 0.869", "Si -0.332 -2.454 -0.661", "Si -1.293 1.395 -1.778", "O 1.273 1.202 1.991", "O -1.153 0.537 1.757", "O 0.475 -1.140 -1.172", "O 2.501 0.027 0.172", "H 0.583 -3.605 -0.570", "H -1.551 -2.716 -1.448", "H -0.690 2.736 -2.158", "H -2.499 1.408 -2.702", "H -2.013 1.856 -0.507", "H 1.352 2.163 1.854", "H 0.263 0.945 1.894", "H -1.493 0.947 0.935", "H -1.167 -0.422 1.581", "H -0.112 -0.279 -1.451", "H 3.096 -0.655 0.525", "H 1.809 -0.459 -0.352", "H 1.820 0.708 1.222"], "saddle 3": ["F -2.097 -1.348 -0.612", "Si -2.580 0.131 -0.074", "Si 0.905 2.157 -0.877", "O 1.900 -1.006 0.495", "O 0.279 -0.564 2.343", "O -1.373 0.829 0.746", "O 0.484 -2.427 -1.071", "H -2.938 0.871 -1.301", "H -3.732 -0.147 0.803", "H 2.199 1.346 -0.757", "H 1.478 3.520 -0.550", "H 0.852 2.249 -2.388", "H 1.357 -1.587 -0.172", "H 1.258 -0.817 1.318", "H -0.396 -0.011 1.863", "H 0.634 -0.004 3.050", "H -0.574 1.363 0.144", "H -0.428 -2.084 -1.005", "H 0.728 -2.331 -2.006", "H 2.046 -0.137 0.051"], "the products' complex": ["F -3.430 -1.473 1.277", "Si -1.808 -1.575 1.169", "Si 2.149 -1.167 0.525", "O 0.608 2.473 -1.444", "O -0.623 2.055 0.948", "O -1.247 -0.372 0.234", "O -0.401 0.074 -2.362", "H -1.315 -1.484 2.557", "H -1.528 -2.858 0.504", "H 1.267 -2.052 1.324", "H 3.563 -1.542 0.778", "H 1.848 -1.336 -0.917", "H 0.230 3.193 -1.973", "H -0.135 2.308 0.121", "H 0.042 2.075 1.653", "H 1.935 0.243 0.925", "H -1.028 0.549 0.591", "H -0.731 -0.209 -1.479", "H 0.283 1.641 -1.869", "H 0.321 -0.543 -2.562"], "saddle 4": ["F -1.175 -2.838 0.534", "Si -0.659 -1.888 -0.691", "Si 0.481 0.385 -2.845", "O 0.890 0.337 1.782", "O 0.414 2.384 0.328", "O 0.856 -1.470 -0.130", "O -1.174 -0.118 3.240", "H -0.643 -2.755 -1.878", "H -1.631 -0.782 -0.727", "H 1.483 0.757 -3.931", "H -0.758 0.305 -3.727", "H 0.235 1.813 -2.339", "H 0.933 -0.418 1.113", "H 0.710 1.187 1.223", "H 1.117 3.054 0.362", "H 0.372 2.108 -0.612", "H 1.246 -0.921 -0.862", "H -0.957 -0.633 4.034", "H -1.810 -0.667 2.751", "H 0.071 0.161 2.376"], "intermediate 3": ["F 3.153 -0.053 -2.566", "Si 1.901 0.501 -1.566", "Si 1.065 -1.549 -0.781", "O -2.292 0.465 -0.587", "O 0.294 1.409 -0.271", "O 0.421 0.874 2.399", "O -1.984 -0.405 2.061", "H 2.719 1.321 -0.648", "H 1.116 1.221 -2.592", "H 1.194 -1.639 0.698", "H 1.789 -2.707 -1.375", "H -0.377 -1.692 -1.119", "H -2.367 -0.243 -1.247", "H -3.030 1.068 -0.773", "H 0.410 1.262 0.704", "H -0.633 1.133 -0.459", "H -0.417 0.347 2.374", "H 1.121 0.223 2.562", "H -2.156 -0.163 1.123", "H -1.927 -1.373 2.063"]}, "notes_on_the_results": {"doubts": ["For saddle 2: the surface is so flat that the vibrations don't confirm it as a saddle."]}, "run_times": ["search by a learned potential (OrbMol-v2) plus a model of solvation, 2 runs (12 to 20 atoms): 287 to 1,170 s each on 16 vCPUs (AMD EPYC).", "convergence of saddles, with the descents to their ends, by B3LYP-D4 in C-PCM water, in PySCF, 6 runs (20 atoms): 163 to 622 s each on 8 vCPUs (AMD EPYC, Intel Xeon).", "relaxation of the lowest candidates by B3LYP-D4 in C-PCM water, in PySCF, 6 runs (20 atoms): 24 to 297 s each on 8 vCPUs (AMD EPYC, Intel Xeon).", "vibrations by B3LYP-D4 in C-PCM water, in PySCF, 9 runs (20 atoms): 199 to 313 s each on 16 vCPUs (AMD EPYC, Intel Xeon).", "search by a learned potential (OrbMol-v2) plus a model of solvation, 4 runs (3 to 8 atoms): 10 to 99 s each on 4 vCPUs (AMD EPYC).", "relaxation of the lowest candidates by B3LYP-D4 in C-PCM water, in PySCF, 5 runs (3 to 12 atoms): 15 to 133 s each on 4 vCPUs (AMD EPYC, Intel Xeon).", "vibrations by B3LYP-D4 in C-PCM water, in PySCF, 5 runs (3 to 12 atoms): 7 to 235 s each on 4 vCPUs (AMD EPYC, Intel Xeon).", "def2-TZVPD single points in PySCF, in four functionals in SMD water, and in ωB97M-V also in C-PCM and a vacuum, 14 runs (3 to 20 atoms): 18 to 356 s each on 4 vCPUs (AMD EPYC)."]}